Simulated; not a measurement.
{"formula": "Mg17Zn11Si", "space_group": "Cm", "property": "relaxed structure and formation energy", "method": {"name": "r²SCAN", "program": "dft", "known_error": "On alloys and other crystals with few anions or none in our tests, it missed measured formation enthalpies by 0.05 eV per atom and volumes by 1.5% on average. Its competing phases and elements may have used any of our builds. Put on one zero, their energies agreed within 0.13 meV per atom in nine of ten, but about one magnetic run in fifty ended in another state."}, "notes": ["A learned potential took the relaxation's first steps, and DFT finished it. No distortion of lower symmetry was looked for, except any that an order of spins or orbitals brings, so the crystal may be unstable against one.", "The hull is built from a list of measured and predicted phases of these elements, in the same method. Most of those were relaxed by a learned potential and then loosely by DFT, which in a few left the potential's cell as it was.", "The states at the Fermi level are averaged over about 0.1 eV.", "A label such as Mg1 counts that element's sites, in the structure's order.", "The formation energy is relative to hcp Mg, hcp Zn and diamond Si.", "Our list of phases has no other structure of this formula, so none was compared."], "values": {"formation_energy_eV_per_atom": -0.058, "energy_above_hull_meV_per_atom": 57, "cohesive_energy_eV_per_atom": 1.78, "band_gap_eV": 0.0, "states_at_fermi_level_per_eV_per_atom": 0.34, "unenhanced_sommerfeld_coefficient_mJ_per_K2_per_mol_of_atoms": 0.81, "density_g_per_cm3": 3.66, "volume_Å3_per_atom": 18.15, "magnetic_order": "none", "dimensions_of_bonding": 3, "is_polar": true, "nearest_neighbours_Å": {"Zn–Si": 2.55, "Zn–Zn": 2.58, "Mg–Zn": 2.77, "Mg–Si": 2.79, "Mg–Mg": 2.94}, "neighbours": {"Mg1": "5 Zn (1 at 2.82, 2 at 2.90 and 2 at 3.09 Å) and 8 Mg (7 at 2.94 to 3.04 and 1 at 3.45 Å)", "Mg2": "6 Zn (2 at 2.95, 2 at 2.97 and 2 at 2.98 Å) and 7 Mg (4 at 2.96 to 2.99 and 3 at 3.40 to 3.45 Å)", "Mg3": "1 Si at 2.79 Å, 4 Zn (2 at 2.89 and 2 at 3.07 Å) and 8 Mg (7 at 2.96 to 3.04 and 1 at 3.48 Å)", "Mg4": "4 Mg (1 at 2.99, 1 at 3.00 and 2 at 3.06 Å), 11 Zn at 3.05 to 3.10 Å and 1 Si at 3.12 Å", "Mg5": "7 Mg (4 at 2.94 to 3.00 and 3 at 3.40 to 3.48 Å) and 8 Zn (6 at 2.94 to 2.97 and 2 at 3.50 Å)", "Mg6": "7 Mg at 2.95 to 3.48 Å, 8 Zn (5 at 2.97 to 3.01 and 3 at 3.38 to 3.46 Å) and 1 Si at 3.02 Å", "Mg7": "4 Zn at 2.81 to 3.08 Å, 1 Si at 2.89 Å and 8 Mg (7 at 2.99 to 3.08 and 1 at 3.48 Å)", "Mg8, Mg9 and Mg11": "5 Zn at 2.79 to 3.13 Å and 8 Mg at 2.95 to 3.40 Å", "Mg10": "4 Zn at 2.77 to 3.07 Å, 8 Mg at 2.96 to 3.38 Å and 1 Si at 3.04 Å", "Zn1": "1 Si at 2.55 Å, 2 Zn at 2.70 Å and 8 Mg at 2.82 to 3.07 Å", "Zn2, Zn4 and Zn6": "3 Zn at 2.58 to 2.70 Å and 9 Mg at 2.77 to 3.46 Å [distorted icosahedron]", "Zn3": "2 Zn at 2.58 and 2.65 Å, 1 Si at 2.66 Å and 9 Mg at 2.80 to 3.50 Å [distorted icosahedron]", "Zn5": "3 Zn (1 at 2.59, 1 at 2.65 and 1 at 2.70 Å) and 8 Mg at 2.82 to 3.07 Å", "Si": "3 Zn (1 at 2.55 and 2 at 2.66 Å) and 8 Mg at 2.79 to 3.12 Å [1 more Mg at 3.56 Å]"}, "lowest_mixture_of_other_formulas": [{"formula": "MgZn2", "space_group": "P6_3/mmc", "share_of_atoms": 0.569, "formation_energy_eV_per_atom": -0.165, "structure_is_from": "the Materials Project"}, {"formula": "Mg", "share_of_atoms": 0.328}, {"formula": "Mg2Si", "space_group": "Fm-3m", "share_of_atoms": 0.103, "formation_energy_eV_per_atom": -0.204, "structure_is_from": "the Materials Project"}], "energy_above_that_mixture_meV_per_atom": 57}, "structure": {"cell": {"a": 10.159, "b": 14.304, "c": 8.867, "beta": 125.22}, "sites": [["Mg", "2a", 0, 0, 0], ["Mg", "2a", 0.0221, 0, 0.6261], ["Mg", "2a", 0.2875, 0, 0.5776], ["Mg", "2a", 0.684, 0, 0.2879], ["Mg", "2a", 0.6898, 0, 0.954], ["Mg", "4b", 0.0102, 0.3249, 0.2868], ["Mg", "4b", 0.0259, 0.3418, 0.6886], ["Mg", "4b", 0.1336, 0.1568, 0.8951], ["Mg", "4b", 0.1978, 0.1978, 0.6061], ["Mg", "4b", 0.2235, 0.1431, 0.2897], ["Mg", "4b", 0.3832, 0.3021, 0.9698], ["Zn", "2a", 0.3231, 0, 0.1145], ["Zn", "4b", 0.1854, 0.3158, 0.1052], ["Zn", "4b", 0.273, 0.4074, 0.652], ["Zn", "4b", 0.3646, 0.3173, 0.4749], ["Zn", "4b", 0.4154, 0.0928, 0.9254], ["Zn", "4b", 0.4611, 0.4099, 0.2889], ["Si", "2a", 0.4949, 0, 0.467]], "relaxed_in": "r²SCAN", "before_relaxation": {"source": "a calculated one from the Alexandria database", "space_group": "Cm", "cell": {"a": 10.2, "b": 14.237, "c": 8.931, "beta": 123.05}, "sites": [["Mg", "2a", 0, 0, 0], ["Mg", "2a", 0.0086, 0, 0.6172], ["Mg", "2a", 0.2899, 0, 0.5871], ["Mg", "2a", 0.681, 0, 0.2909], ["Mg", "2a", 0.6913, 0, 0.9573], ["Mg", "4b", 0.0103, 0.3225, 0.2932], ["Mg", "4b", 0.0249, 0.3427, 0.6897], ["Mg", "4b", 0.1391, 0.1545, 0.9009], ["Mg", "4b", 0.1983, 0.1973, 0.61], ["Mg", "4b", 0.2227, 0.1391, 0.2922], ["Mg", "4b", 0.3829, 0.3019, 0.9715], ["Zn", "2a", 0.3285, 0, 0.12], ["Zn", "4b", 0.1853, 0.3148, 0.1135], ["Zn", "4b", 0.2736, 0.4067, 0.6582], ["Zn", "4b", 0.3622, 0.3134, 0.4748], ["Zn", "4b", 0.4205, 0.0946, 0.9289], ["Zn", "4b", 0.4603, 0.4084, 0.292], ["Si", "2a", 0.494, 0, 0.4625]]}}, "notes_on_the_results": {"notes": ["No lower state came from starting with parallel spins."]}, "run_times": {"relaxation_and_ground_state": ["The learned potential PET-MAD, first guess at the structure, which DFT may not use (29 atoms): 12 s on 4 vCPUs (Intel Xeon).", "r²SCAN single point, 5 runs (29 atoms): from 18 s (4×4×4 k-mesh, spin-polarised, light settings) to 80 s (180 k-points) on 16 vCPUs, summing to 3.3 min.", "r²SCAN relaxation, 2 runs (29 atoms): 49 s (72 k-points, 5 steps) and 2.0 min (180 k-points, 4 steps) on 16 vCPUs (Intel Xeon).", "r²SCAN single point with band energies (29 atoms, 96 k-points, bands at 145 k-points): 2.1 min on 16 vCPUs (Intel Xeon).", "Together these used 2.2 vCPU-hours."]}}